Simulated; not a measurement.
{"formula": "CuSb2Xe4F20", "space_group": "I-4", "property": "electric field gradients and quadrupole couplings", "method": {"name": "r²SCAN+U+rVV10 (U = 3 eV on Cu)", "program": "dft", "known_error": "In our tests on 74 crystals, none a known magnet or with a U, 83 quadrupole couplings lay typically 10% from the measured ones, but small ones can be far off, and in four salts with nearly degenerate d orbitals Fe's Mössbauer splittings were mostly 1.6 to 3 times too large."}, "notes": ["The gradients are for atoms at rest. Vzz is the tensor's principal value of largest size. A coupling is the size of eQVzz/h, for the isotope's tabulated quadrupole moment Q (Stone, IAEA, INDC(NDS)-0833, 2021). A site's number counts its element's sites in the structure's order.", "Spin–orbit coupling is left out, which can move the gradients at and beside Sb and Xe. In our tests it moved some heavy elements' by next to nothing, and Bi's in Bi₂Se₃ by over half.", "The gradients are those of the magnetic state, whose order, uneven filling of the orbitals or slight distortion can give a site a gradient or an asymmetry that the structure's symmetry forbids. Where it makes a site's atoms differ, the largest is given. An NQR line leaves out the hyperfine field of that order, which would split it.", "The remaining notes are on the crystal's structure and ground state.", "In our tests on five chlorides and bromides, the gap in r²SCAN with a U was up to 1.5 eV too narrow. We have tested no fluoride, whose gap may be several eV too narrow.", "With spin–orbit coupling a gap in r²SCAN+U+rVV10 is usually too narrow, so it needn't be nearer the real one than the gap without.", "r²SCAN+U+rVV10 can choose the wrong magnetic order, or give one to a crystal that really has none."], "caution": "The crystal's structure or ground state is in some doubt; see the notes after the results.", "structure": {"cell": {"a": 10.735, "c": 8.233}, "sites": [["Cu", "2a", 0, 0, 0], ["Sb", "2b", 0, 0, 0.5], ["Sb", "2c", 0, 0.5, 0.25], ["Xe", "8g", 0.1552, 0.2728, 0.8677], ["F", "4e", 0, 0, 0.267], ["F", "4f", 0, 0.5, 0.0192], ["F", "8g", 0.0263, 0.1765, 0.0164], ["F", "8g", 0.0507, 0.1683, 0.503], ["F", "8g", 0.117, 0.6316, 0.2557], ["F", "8g", 0.1365, 0.7682, 0.7755]], "relaxed_in": "r²SCAN+U+rVV10 (U = 3 eV on Cu)", "starting_structure": "a measured one from the Crystallography Open Database"}, "values": {"sites": {"Cu": {"Vzz_1e21_V_per_m2": -25.2, "asymmetry": 0.0, "Vzz_axis": "along c", "isotope": "63Cu", "quadrupole_coupling_size_MHz": 134, "highest_NQR_line_MHz": 66.9}, "Sb1": {"Vzz_1e21_V_per_m2": 8.78, "asymmetry": 0.0, "isotope": "121Sb", "quadrupole_coupling_size_MHz": 115, "highest_NQR_line_MHz": 34.6}, "Sb2": {"Vzz_1e21_V_per_m2": 1.28, "asymmetry": 0.0, "isotope": "121Sb", "quadrupole_coupling_size_MHz": 16.8, "highest_NQR_line_MHz": 5.03}, "Xe": {"Vzz_1e21_V_per_m2": 255, "asymmetry": 0.01, "isotope": "131Xe", "quadrupole_coupling_size_MHz": 702, "highest_NQR_line_MHz": 351}, "F1": {"Vzz_1e21_V_per_m2": 16.4, "asymmetry": 0.08}, "F2": {"Vzz_1e21_V_per_m2": 15.0, "asymmetry": 0.05}, "F3": {"Vzz_1e21_V_per_m2": 17.1, "asymmetry": 0.58}, "F4": {"Vzz_1e21_V_per_m2": 15.9, "asymmetry": 0.02}, "F5": {"Vzz_1e21_V_per_m2": 15.5, "asymmetry": 0.05}, "F6": {"Vzz_1e21_V_per_m2": 28.8, "asymmetry": 0.02}}}, "ground_state": {"method": "r²SCAN+U+rVV10", "program": "dft", "energy_above_hull_meV_per_atom": 0, "magnetic_order": "ferromagnetic", "kind_of_order_is_decided_in_this_method": false}, "notes_on_the_results": {"notes": ["By Löwdin's projections, Cu's d orbitals hold 9.14 electrons, and dxy + dx²−y² − (dxz + dyz)/2 − dz² is −0.78, with z along the axis of Vzz. These counts move charge from anions to cations, so they compare only between sites with like neighbours, and to about 0.03 electron. A positive imbalance makes Vzz more positive, but uneven p orbitals, which aren't counted, often outweigh it.", "The remaining notes are on the crystal's structure and ground state.", "Its volume ends 7% smaller than in the measured structure from which it began. The calculation leaves out thermal and zero-point expansion.", "The magnetic order is undecided, since the lowest states are too close to rank with confidence. The spins lie 8.2 Å or more apart and hardly couple, so they would be paramagnetic at all but the lowest temperatures.", "The electrons with a U may settle in several states, and this is the lowest that a search found in this cell."]}, "run_times": {"this_property": ["r²SCAN+U+rVV10 single point with electric field gradients (27 atoms, 96 k-points, spin-polarised): 87 s on 16 vCPUs (AMD EPYC).", "r²SCAN+U+rVV10 single point (27 atoms, 96 k-points, spin-polarised): 1.7 min on 16 vCPUs (AMD EPYC).", "Together these used 50 vCPU-minutes."]}}